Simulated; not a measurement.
{"formula": "IrSb2", "space_group": "P2_1/c", "property": "electronic permittivity and Born charges", "method": {"name": "HSE06 perturbation theory, with the ions held, on the structure from r²SCAN", "program": "our DFT code", "known_error": "In our tests of HSE06 on 19 crystals without moments, the electronic permittivity was typically 2% from the measured one, and at worst 35% too low."}, "notes": ["The indices and the reflectance, at normal incidence, hold well below the gap and above the vibrations, and the polarisability is by Clausius and Mossotti's relation. A single permittivity is a mean over directions, and the single index and the reflectance follow from the mean electronic permittivity. The principal indices are listed lowest first, and the birefringence is their spread.", "Tensors have x along a and y in the plane of a and b, and a Born tensor is that of the atom at its site's listed position, with a row for each direction of the field. An element's sites are numbered in the structure's order.", "The structure's stability wasn't tested in HSE06.", "The values leave out spin–orbit coupling."], "caution": "Some of these results are doubtful; see the notes after them.", "values": {"electronic_permittivity": 19.2, "refractive_index": 4.38, "principal_refractive_indices": [4.289, 4.364, 4.491], "birefringence": 0.202, "reflectance_below_the_gap": 0.395, "electronic_polarisability_Å3_per_formula_unit": 13.8, "electronic_permittivity_tensor": [[18.8, 0, -0.3], [0, 20.2, 0], [-0.3, 0, 18.7]], "born_charges_e": [{"site": "Ir", "mean": -5.78, "tensor": [[-5.82, 0.62, -0.39], [0.35, -5.32, -0.25], [-0.02, -0.39, -6.21]]}, {"site": "Sb1", "mean": 2.99, "tensor": [[3.27, -0.17, -0.13], [-0.09, 2.68, 0.06], [0.09, -0.11, 3.02]]}, {"site": "Sb2", "mean": 2.79, "tensor": [[2.54, 0.17, 0.52], [0.47, 2.63, -0.44], [-0.08, -0.12, 3.19]]}]}, "structure": {"cell": {"a": 6.647, "b": 6.594, "c": 6.746, "beta": 114.76}, "sites": [["Ir", "4e", 0.2287, 0.0007, 0.21], ["Sb", "4e", 0.1555, 0.6372, 0.3225], ["Sb", "4e", 0.3505, 0.1338, 0.6223]], "relaxed_in": "r²SCAN", "starting_structure": "a calculated one from the Materials Project"}, "ground_state": {"method": "r²SCAN", "program": "our DFT code", "energy_above_hull_meV_per_atom": 0, "magnetic_order": "none"}, "notes_on_the_results": {"notes": ["Where the gap without exact exchange is narrow or closed, as it is here, HSE06's electronic permittivity can be far off.", "The remaining notes are on the crystal's structure and ground state.", "An estimate puts this formula's other structure higher. It rests on a stored DFT result in ABINIT's r²SCAN, shifted by a fit to the scale of our DFT code's r²SCAN. Only the shift depends on a structure that a learned potential relaxed.", "Without spin–orbit coupling, a narrow gap in r²SCAN of a compound of Sb, Te, Hg or Tl can be too wide as well as too narrow."]}, "run_times": {"this_property": ["Our DFT code, HSE06 single point (12 atoms, 36 k-points): 27 s on 16 vCPUs (AMD EPYC).", "Our DFT code, HSE06 DFPT permittivity and Born charges with their ground state (12 atoms, 36 k-points, 8×8×8 k-mesh for the field's response in a reduced basis, 2×2×2 k-mesh for the exact exchange in that response): 66 min on 32 vCPUs (Intel Xeon).", "Together these used 35 vCPU-hours."]}}